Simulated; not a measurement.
{"material": "Sc₅Pb₃ on AlGaSb₂(001)", "family": "metallic compounds on III–V and II–VI semiconductors", "design": {"semiconductor": "AlGaSb2", "face": "(001)", "contact": "Sc5Pb3"}, "name": "Sc₅Pb₃ on AlGaSb₂(001)", "semiconductor": "AlGaSb2", "semiconductor_face": "(001)", "contact": "Sc5Pb3", "contact_structure": "relaxed from COD 2310215", "contact_space_group": "P6_3/mcm", "spin": "none, so any magnetic order is left out", "terminating_element": null, "segregated_element": null, "method": "Periodic cells of alternating semiconductor and contact, each with two interfaces and its own orientation of the contact, which takes the strain. The learned potential PET-MAD chose each cell's endings and arrangement. Our DFT code then relaxed all but the semiconductor's middle in r²SCAN (PAW, 480 eV). A barrier joins r²SCAN's Fermi level to the bulk's HSE06 band edges through the electrostatic potential in that middle, with spin–orbit coupling in the valence edge. It and the interface energy are means of the cell's two interfaces. The interface energy is against the bulk semiconductor and the strained contact, whose strain energy is the learned potential's, at the chemical potentials given, which are in the middle of any range that is left free, and against the pure element for any added atoms. That with no reservoir has each cell at the potentials that favour it least, of those that the two crystals allow with the difference between the two mixed elements held as given. A relaxation has settled once its forces are under 0.12 eV/Å and the next step promises under 0.03 eV, or once they are under 0.35 eV/Å and two steps have gained under 0.03 eV.", "check_against_measurements": {"summary": "This method failed its comparison with measurements on such contacts. Against 47 published barriers of cleanly laid contacts on III–V crystals, nearly all pure metals and two on an antimony-covered face, it was 0.30 eV off (root mean square), and 0.19 eV too low on average. The difference between two contacts on one crystal was 0.22 eV off, which is worse than the 0.17 eV of predicting none, though the difference between two semiconductors under one metal did beat that. These compounds, the ordered alloys and interface energies are unchecked. So these values are this method's, and aren't known to be a real contact's.", "properties": {}}, "notes": ["every interface is clean and at 0 K; the search lets the outer 3 to 4 Å of each crystal mix, which for a reactive metal can take up most or all of the contact, as that may be only 11 Å thick", "the search is short and can miss the lowest arrangement, and the barriers have no image lowering or band bending", "the k-mesh is shifted to leave out the zone's centre, so states at a band's very edge aren't sampled; a negative barrier means that the Fermi level lies in the band, and its size is rough", "VASP supplied the band edges' small steps from the k-mesh to the true extrema, and the spin–orbit shift", "the two mixed elements' chemical potentials differ as the energies of formation of AlSb and GaSb do, or as nearly as the contact allows", "AlGaSb₂ is an ordered crystal, which stands for the alloy with equal parts", "a parent compound's calculated gap is 0.2 to 0.4 eV too narrow, so this crystal's is probably narrower than the real alloy's"], "caution": "Some of these results are doubtful; see the notes after them.", "electron_barrier_eV": 0.21, "hole_barrier_eV": 0.64, "hse06_band_gap_eV": 0.85, "interface_energy_J_per_m2": -0.39, "interface_energy_with_no_reservoir_J_per_m2": 0.27, "values_are": "means over the cells", "cells_without_a_result": 0, "barrier_standard_error_eV": 0.14, "barrier_standard_error_is": "from the 0.14 eV by which such a contact's cells usually scatter", "chemical_potentials_against_the_elements_eV": {"Al": -0.3, "Ga": -0.23, "Sb": -0.23, "Sc": -0.5, "Pb": -0.83}, "cells": [{"contact_face": "(10-10)", "contact_strains_percent": [5.7, 2.5], "area_angstrom2": 114.0, "formula": "Al24Ga23Pb16Sb55Sc42", "electron_barrier_eV": 0.21, "hole_barrier_eV": 0.64, "interface_energy_J_per_m2": -0.39, "depth_of_the_deepest_atom_whose_bonding_differs_from_the_bulks_angstrom": 4.6, "k_mesh": [4, 2, 1], "largest_force_eV_per_angstrom": 0.066, "relaxation_settled": true, "thickest_mixed_layer_angstrom": 4.9, "contact_atoms": 58, "contact_atoms_over_3.6_angstrom_from_the_semiconductors": 25, "structure_from_the_learned_potential": {"lattice_angstrom": [[8.716, 0.0, 0.0], [0.0, 13.075, 0.0], [0.273, 1.658, 38.33]], "species": ["Pb", "Pb", "Sc", "Sc", "Pb", "Pb", "Sc", "Sc", "Sb", "Sc", "Sc", "Sc", "Sc", "Sc", "Sc", "Sc", "Sc", "Sb", "Sb", "Sb", "Sb", "Sb", "Sc", "Sb", "Al", "Al", "Al", "Al", "Al", "Al", "Sb", "Sb", "Sb", "Sb", "Sb", "Sb", "Ga", "Ga", "Ga", "Ga", "Ga", "Ga", "Sb", "Sb", "Sb", "Sb", "Sb", "Sb", "Al", "Al", "Al", "Al", "Al", "Al", "Sb", "Sb", "Sb", "Sb", "Sb", "Sb", "Ga", "Ga", "Ga", "Ga", "Ga", "Ga", "Sb", "Sb", "Sb", "Sb", "Sb", "Sb", "Al", "Al", "Al", "Al", "Al", "Al", "Sb", "Sb", "Sb", "Sb", "Sb", "Sb", "Ga", "Ga", "Ga", "Ga", "Ga", "Ga", "Sb", "Sb", "Sb", "Sb", "Sb", "Sb", "Al", "Al", "Al", "Al", "Al", "Al", "Sb", "Sb", "Sb", "Sb", "Sb", "Sb", "Sc", "Ga", "Ga", "Ga", "Ga", "Sb", "Sc", "Sb", "Sb", "Sb", "Sb", "Sc", "Sc", "Ga", "Sc", "Sc", "Sc", "Sc", "Sc", "Sb", "Pb", "Sc", "Sc", "Pb", "Sc", "Pb", "Pb", "Sc", "Sc", "Sc", "Sc", "Sc", "Sc", "Sc", "Sc", "Sc", "Pb", "Pb", "Pb", "Pb", "Pb", "Pb", "Pb", "Pb", "Sc", "Sc", "Sc", "Sc", "Sc", "Sc", "Sc", "Sc"], "cartesian_positions_angstrom": [[3.559, 9.444, -15.827], [5.257, 0.296, -15.777], [2.146, 6.342, -15.802], [6.573, 3.277, -15.783], [5.266, 6.203, -15.746], [3.432, 3.245, -15.71], [6.685, 8.898, -15.686], [2.339, 12.526, -15.303], [8.38, 11.238, -15.192], [7.849, 0.826, -14.151], [0.992, 8.894, -14.115], [1.119, 3.502, -13.896], [7.582, 6.181, -13.909], [5.563, 11.194, -13.874], [4.332, 7.949, -13.278], [4.412, 1.627, -13.225], [4.326, 4.804, -13.071], [1.771, 6.286, -12.949], [6.962, 3.457, -12.897], [2.954, 10.598, -12.832], [1.634, 0.826, -12.759], [7.11, 8.893, -12.582], [0.176, 11.438, -12.177], [6.358, 12.976, -11.791], [6.295, 6.501, -11.181], [2.481, 2.876, -11.143], [6.38, 10.633, -10.534], [6.746, 2.203, -10.509], [2.174, 9.857, -10.396], [2.003, 7.296, -10.425], [4.303, 6.495, -9.316], [8.433, 6.515, -9.35], [4.385, 2.197, -9.292], [0.355, 2.325, -9.315], [8.701, 10.924, -9.178], [4.256, 10.777, -9.019], [0.04, 0.134, -7.723], [8.707, 4.41, -7.708], [8.672, 8.634, -7.716], [4.349, 0.024, -7.685], [4.356, 4.347, -7.697], [4.381, 8.577, -7.615], [6.537, 13.075, -6.152], [6.537, 4.358, -6.152], [6.537, 8.716, -6.152], [2.179, 0.0, -6.152], [2.179, 4.358, -6.152], [2.179, 8.716, -6.152], [6.537, 10.896, -4.608], [6.537, 2.179, -4.608], [6.537, 6.537, -4.608], [2.179, 10.896, -4.608], [2.179, 2.179, -4.608], [2.179, 6.537, -4.608], [0.0, 10.896, -3.064], [8.716, 2.179, -3.064], [8.716, 6.537, -3.064], [4.358, 10.896, -3.064], [4.358, 2.179, -3.064], [4.358, 6.537, -3.064], [0.0, 0.0, -1.532], [8.716, 4.358, -1.532], [8.716, 8.716, -1.532], [4.358, 0.0, -1.532], [4.358, 4.358, -1.532], [4.358, 8.716, -1.532], [6.537, 13.075, 0.0], [6.537, 4.358, 0.0], [6.537, 8.716, 0.0], [2.179, 0.0, 0.0], [2.179, 4.358, 0.0], [2.179, 8.716, 0.0], [6.537, 10.896, 1.544], [6.537, 2.179, 1.544], [6.537, 6.537, 1.544], [2.179, 10.896, 1.544], [2.179, 2.179, 1.544], [2.179, 6.537, 1.544], [0.0, 10.896, 3.088], [8.716, 2.179, 3.088], [8.716, 6.537, 3.088], [4.358, 10.896, 3.088], [4.358, 2.179, 3.088], [4.358, 6.537, 3.088], [0.0, 0.0, 4.62], [8.716, 4.358, 4.62], [8.716, 8.716, 4.62], [4.358, 0.0, 4.62], [4.358, 4.358, 4.62], [4.358, 8.716, 4.62], [6.537, 13.075, 6.152], [6.537, 4.358, 6.152], [6.537, 8.716, 6.152], [2.179, 0.0, 6.152], [2.179, 4.358, 6.152], [2.179, 8.716, 6.152], [6.616, 10.873, 7.677], [6.512, 2.219, 7.7], [6.552, 6.521, 7.596], [2.216, 10.937, 7.72], [2.04, 2.179, 7.752], [2.052, 6.508, 7.689], [4.361, 6.359, 9.016], [4.307, 1.912, 9.202], [4.448, 11.114, 9.247], [8.562, 6.375, 9.305], [0.051, 11.186, 9.352], [8.583, 2.237, 9.492], [6.548, 0.08, 9.925], [8.497, 8.765, 10.338], [4.521, 8.761, 10.32], [4.984, 4.056, 10.487], [7.528, 4.447, 11.045], [2.181, 8.13, 11.591], [4.436, 6.397, 11.944], [6.508, 8.848, 12.318], [2.734, 3.957, 12.368], [6.234, 1.2, 12.616], [3.044, 11.606, 12.657], [0.192, 2.611, 12.662], [0.462, 6.07, 12.75], [0.491, 12.905, 12.918], [0.468, 10.054, 12.891], [5.776, 3.968, 13.437], [3.442, 1.306, 13.624], [5.794, 11.54, 13.692], [3.733, 8.986, 13.835], [4.722, 6.375, 14.839], [8.148, 4.53, 15.236], [6.887, 8.287, 15.197], [2.56, 4.442, 15.246], [1.204, 8.118, 15.276], [6.719, 1.398, 15.446], [1.178, 1.443, 15.491], [8.125, 11.408, 15.465], [2.563, 11.507, 15.502], [3.646, 1.455, 17.111], [3.614, 8.076, 17.062], [5.719, 4.588, 17.005], [5.648, 11.3, 17.06], [0.327, 3.097, 17.895], [0.325, 9.671, 17.798], [0.306, 6.368, 17.599], [0.293, 12.937, 17.981], [6.356, 1.472, 18.302], [6.432, 8.011, 18.122], [2.908, 4.739, 18.156], [2.962, 11.363, 18.341], [2.052, 1.491, 19.959], [1.997, 7.969, 19.677], [7.295, 4.828, 19.67], [7.278, 11.2, 19.77], [4.646, 6.382, 20.045], [4.717, 12.933, 20.347], [4.568, 3.203, 20.121], [4.702, 9.559, 20.056], [1.244, 4.808, 20.975], [1.332, 11.23, 20.931], [7.968, 1.662, 20.905], [8.018, 7.917, 20.918]]}, "structure_relaxed_in_r2scan": {"lattice_angstrom": [[8.716, 0.0, 0.0], [0.0, 13.075, 0.0], [0.253, 1.635, 38.344]], "species": ["Pb", "Pb", "Sc", "Sc", "Pb", "Pb", "Sc", "Sc", "Sb", "Sc", "Sc", "Sc", "Sc", "Sc", "Sc", "Sc", "Sc", "Sb", "Sb", "Sb", "Sb", "Sb", "Sc", "Sb", "Al", "Al", "Al", "Al", "Al", "Al", "Sb", "Sb", "Sb", "Sb", "Sb", "Sb", "Ga", "Ga", "Ga", "Ga", "Ga", "Ga", "Sb", "Sb", "Sb", "Sb", "Sb", "Sb", "Al", "Al", "Al", "Al", "Al", "Al", "Sb", "Sb", "Sb", "Sb", "Sb", "Sb", "Ga", "Ga", "Ga", "Ga", "Ga", "Ga", "Sb", "Sb", "Sb", "Sb", "Sb", "Sb", "Al", "Al", "Al", "Al", "Al", "Al", "Sb", "Sb", "Sb", "Sb", "Sb", "Sb", "Ga", "Ga", "Ga", "Ga", "Ga", "Ga", "Sb", "Sb", "Sb", "Sb", "Sb", "Sb", "Al", "Al", "Al", "Al", "Al", "Al", "Sb", "Sb", "Sb", "Sb", "Sb", "Sb", "Sc", "Ga", "Ga", "Ga", "Ga", "Sb", "Sc", "Sb", "Sb", "Sb", "Sb", "Sc", "Sc", "Ga", "Sc", "Sc", "Sc", "Sc", "Sc", "Sb", "Pb", "Sc", "Sc", "Pb", "Sc", "Pb", "Pb", "Sc", "Sc", "Sc", "Sc", "Sc", "Sc", "Sc", "Sc", "Sc", "Pb", "Pb", "Pb", "Pb", "Pb", "Pb", "Pb", "Pb", "Sc", "Sc", "Sc", "Sc", "Sc", "Sc", "Sc", "Sc"], "cartesian_positions_angstrom": [[3.56, 9.478, -15.845], [5.277, 0.291, -15.796], [2.151, 6.321, -15.816], [6.574, 3.283, -15.788], [5.267, 6.204, -15.733], [3.454, 3.246, -15.708], [6.67, 8.913, -15.687], [2.341, 12.518, -15.306], [8.394, 11.241, -15.219], [7.851, 0.836, -14.17], [0.984, 8.866, -14.124], [1.084, 3.467, -13.974], [7.589, 6.183, -13.92], [5.582, 11.208, -13.875], [4.306, 7.965, -13.31], [4.456, 1.625, -13.236], [4.315, 4.796, -12.964], [1.765, 6.26, -12.972], [6.962, 3.455, -12.93], [2.942, 10.604, -12.848], [1.647, 0.826, -12.766], [7.125, 8.865, -12.616], [0.183, 11.387, -12.249], [6.394, 12.99, -11.792], [6.306, 6.485, -11.19], [2.43, 2.887, -11.146], [6.416, 10.623, -10.577], [6.707, 2.234, -10.541], [2.191, 9.865, -10.416], [2.019, 7.267, -10.473], [4.312, 6.494, -9.304], [8.453, 6.516, -9.336], [4.362, 2.222, -9.282], [0.322, 2.315, -9.308], [8.71, 10.892, -9.177], [4.283, 10.785, -9.047], [0.03, 0.121, -7.733], [8.71, 4.402, -7.703], [8.674, 8.62, -7.7], [4.354, 0.031, -7.693], [4.356, 4.352, -7.685], [4.384, 8.593, -7.62], [6.537, 13.075, -6.152], [6.537, 4.358, -6.152], [6.537, 8.716, -6.152], [2.179, 0.0, -6.152], [2.179, 4.358, -6.152], [2.179, 8.716, -6.152], [6.537, 10.896, -4.608], [6.537, 2.179, -4.608], [6.537, 6.537, -4.608], [2.179, 10.896, -4.608], [2.179, 2.179, -4.608], [2.179, 6.537, -4.608], [0.0, 10.896, -3.064], [8.716, 2.179, -3.064], [8.716, 6.537, -3.064], [4.358, 10.896, -3.064], [4.358, 2.179, -3.064], [4.358, 6.537, -3.064], [0.0, 0.0, -1.532], [8.716, 4.358, -1.532], [8.716, 8.716, -1.532], [4.358, 0.0, -1.532], [4.358, 4.358, -1.532], [4.358, 8.716, -1.532], [6.537, 13.075, 0.0], [6.537, 4.358, 0.0], [6.537, 8.716, 0.0], [2.179, 0.0, 0.0], [2.179, 4.358, 0.0], [2.179, 8.716, 0.0], [6.537, 10.896, 1.544], [6.537, 2.179, 1.544], [6.537, 6.537, 1.544], [2.179, 10.896, 1.544], [2.179, 2.179, 1.544], [2.179, 6.537, 1.544], [0.0, 10.896, 3.088], [8.716, 2.179, 3.088], [8.716, 6.537, 3.088], [4.358, 10.896, 3.088], [4.358, 2.179, 3.088], [4.358, 6.537, 3.088], [0.0, 0.0, 4.62], [8.716, 4.358, 4.62], [8.716, 8.716, 4.62], [4.358, 0.0, 4.62], [4.358, 4.358, 4.62], [4.358, 8.716, 4.62], [6.537, 13.075, 6.152], [6.537, 4.358, 6.152], [6.537, 8.716, 6.152], [2.179, 0.0, 6.152], [2.179, 4.358, 6.152], [2.179, 8.716, 6.152], [6.616, 10.858, 7.675], [6.531, 2.226, 7.716], [6.554, 6.524, 7.599], [2.217, 10.926, 7.73], [2.082, 2.183, 7.773], [2.065, 6.514, 7.702], [4.371, 6.379, 9.017], [4.343, 1.922, 9.239], [4.458, 11.128, 9.25], [8.568, 6.37, 9.28], [0.043, 11.154, 9.348], [8.62, 2.238, 9.499], [6.616, 0.073, 9.983], [8.493, 8.725, 10.426], [4.535, 8.766, 10.339], [5.0, 4.116, 10.516], [7.548, 4.47, 11.03], [2.193, 8.122, 11.584], [4.476, 6.418, 12.01], [6.454, 8.888, 12.397], [2.736, 3.97, 12.405], [6.239, 1.23, 12.62], [3.018, 11.623, 12.674], [0.202, 2.628, 12.719], [0.467, 6.048, 12.806], [0.496, 12.916, 12.835], [0.454, 10.055, 12.855], [5.771, 3.997, 13.464], [3.49, 1.308, 13.685], [5.759, 11.561, 13.671], [3.727, 8.978, 13.831], [4.712, 6.376, 14.857], [8.132, 4.531, 15.271], [6.84, 8.351, 15.221], [2.553, 4.43, 15.266], [1.184, 8.105, 15.271], [6.726, 1.382, 15.445], [1.182, 1.464, 15.513], [8.099, 11.384, 15.468], [2.529, 11.546, 15.494], [3.629, 1.428, 17.154], [3.596, 8.012, 17.067], [5.698, 4.641, 17.032], [5.626, 11.31, 17.064], [0.329, 3.106, 17.911], [0.306, 9.662, 17.796], [0.295, 6.376, 17.583], [0.285, 12.932, 17.964], [6.36, 1.473, 18.31], [6.409, 8.016, 18.142], [2.903, 4.755, 18.176], [2.942, 11.34, 18.332], [2.04, 1.48, 19.967], [1.994, 7.97, 19.678], [7.29, 4.814, 19.679], [7.27, 11.209, 19.78], [4.641, 6.382, 20.073], [4.695, 12.935, 20.345], [4.556, 3.192, 20.119], [4.699, 9.577, 20.07], [1.249, 4.79, 20.964], [1.322, 11.21, 20.925], [7.977, 1.729, 20.916], [8.011, 7.921, 20.913]]}}], "notes_on_the_results": {"notes": ["in cell 1 the two interfaces together are rich in the semiconductor's anions, as the search could choose among a face's endings and add atoms; a real contact with fewer to draw on could have another barrier", "in its cell the two crystals have mixed, so the interface isn't abrupt: the barrier there is that of the mixed layer found, and not of the contact's own crystal and face, and the interface energy includes the heat of that reaction, as far as this thin cell and short search let it go", "the search could add or remove atoms at the chemical potentials given, as if from a reservoir, and the interface energy includes what that gained; had the two crystals been their only source, with pure elements left over or the alloy's proportions shifted, the same cells would give 0.27 J/m², or less if those elements reacted in turn", "along (001) this ordered alloy is a stack of pure planes, and the search tried only three of each face's four endings, so which parent compound's layer meets the contact, and a surplus of up to a plane, may come from that limit or from only a slight preference"]}, "run_times": ["structure search with the learned potential PET-MAD (160 atoms): 826 s on 16 vCPUs (AMD EPYC).", "r²SCAN relaxation in our DFT code (160 atoms): 179 s on 16 vCPUs (AMD EPYC).", "r²SCAN single point in our DFT code (160 atoms): 367 s on 60 vCPUs (Intel Xeon)."]}